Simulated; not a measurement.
{"formula": "NbZnAl", "space_group": "Imma", "property": "optical response and colour of a metal", "method": {"name": "r²SCAN", "program": "dft", "known_error": "In our tests on 21 metals, its reflectance near 633 nm missed the measured one by 4 percentage points in the median, but by 19 to 28 in copper, TiN and AuAl₂, and in an earlier test by 38 in VN."}, "notes": ["The spectrum is that of independent particles, without local fields or spin–orbit coupling. The free electrons' damping isn't calculated, but taken as 0.1 eV. The transitions between bands are smeared by 0.1 eV, and their lifetimes, which would smooth peaks and dips, are left out.", "A reflectance is a flat surface's at normal incidence, and the colour is that of its mirror reflection in daylight. They and ε are means over polarisations. The film is free-standing and has that mean ε, and the sunlight is AM1.5G. The sphere is far smaller than the wavelength, and a value for a range is a mean over photon energy. The dip is the lowest clear local minimum from 390 to 750 nm, and its place is only rough.", "The lowest plasmon is taken as the first energy at which ε₁ rises through zero with an ε₂ under 2, or under 5 if that zero is sharp. The strongest peak of energy loss can lie far higher. Over 8 eV ε₁ often grazes zero, so the plasmon can be many eV wide, and another zero could have counted. Its energy hasn't been tested against measurement."], "values": {"unscreened_plasma_energy_of_free_electrons_eV": 2.38, "least_unscreened_plasma_energy_over_polarisations_eV": 2.29, "polarisation_of_plasmon_and_onset": "none, as they are those of the mean ε", "lowest_plasmon_eV": 17.32, "interband_onset_eV": null, "reflectance_percent": {"450 nm": 51, "550 nm": 52, "633 nm": 52, "650 nm": 52}, "permittivity_at_633_nm": {"ε1": 5.9, "ε2": 22}, "dip_in_reflectance": {"wavelength_nm": 470, "reflectance_percent": 50}, "interband_ε2": {"0.5 eV": 61, "0.75 eV": 39, "1 eV": 28, "1.25 eV": 30, "1.5 eV": 28, "2 eV": 22, "3 eV": 20, "5 eV": 10}, "colour_CIELAB": {"L*": 77, "a*": 0, "b*": 0, "C*": 0}, "sunlight_absorbed_by_an_opaque_piece_percent": 45, "daylight_through_a_10_nm_film_percent": 20, "width_of_hyperbolic_range_eV": 0.0, "absorption_of_a_small_sphere_in_water_um2_per_um3": {"400 to 700 nm": 11, "700 to 1350 nm": 4.5}, "mean_interband_ε2_from_800_to_2500_nm": 34}, "structure": {"cell": {"a": 4.983, "b": 5.131, "c": 7.115}, "sites": [["Nb", "4e", 0, 0.25, 0.6286], ["Zn", "4c", 0.25, 0.25, 0.25], ["Al", "4a", 0, 0, 0]], "relaxed_in": "r²SCAN", "starting_structure": "a calculated one from the Alexandria database"}, "ground_state": {"method": "r²SCAN", "program": "dft", "energy_above_hull_meV_per_atom": 0, "magnetic_order": "none"}, "notes_on_the_results": {"notes": ["The free electrons' plasma energy is 2.38 eV (2.4 along a, 2.5 along b and 2.3 along c). The mean ε₁ first rises through zero at 0.71 eV, but with an ε₂ of 43 that is too damped to count as a plasmon. The lowest zero that is sharp, or has little loss, is the plasmon at 17.32 eV.", "Up to 8 eV, the mean ε₂ of the transitions between bands has a local peak of 14 at 5.9 eV. It is already over 1 at 0.3 eV, the lowest energy that is looked at, so no onset is given. A clear window, in which it stays under 1 just above the plasmon, is looked for only where the plasmon lies under 5 eV.", "At 633 nm, depending on the polarisation, it reflects 53% along a, 50% along b and 52% along c, a contrast of 3 points.", "Between 0.5 and 5 eV, a small sphere of it in water absorbs with its most prominent peak at 4.56 eV, where its cross-section for each volume is 44 μm² per μm³ and ε is −0.01 + 8.8i for the polarisation that absorbs most. The sphere's plasmon needs ε₁ near −3.5 and a small ε₂.", "From 5.77 eV to 6.23 eV, ε₁ is negative for one polarisation and positive for another, and that is the widest of several such stretches. But to count as hyperbolic it has to be larger in size than ε₂ in both, and no such range is 0.05 eV wide. Within that stretch it comes nearest at 6.08 eV, where ε is −5.3 + 15i along a, −2.0 + 13i along b and 1.1 + 14i along c."]}, "run_times": {"this_property": ["r²SCAN single point with independent-particle optics (6 atoms, 9×9×9 k-mesh, 68 bands, k·p interpolation between the k-points): 51 s on 4 vCPUs (AMD EPYC)."]}}